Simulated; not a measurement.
{"formula": "GdYbSe3", "space_group": "Cmcm", "property": "Mössbauer parameters", "of": {"nucleus": "155Gd"}, "method": {"name": "r²SCAN+rVV10", "program": "dft", "known_error": "In our tests its isomer shifts missed 17 measured ones by 0.02 mm/s on average, of a range of 0.7."}, "notes": ["The parameters are for atoms at rest. Velocities are for the γ ray of 86.5 keV. The coupling is eQVzz, for the ground level's tabulated quadrupole moment Q of +1270 mb (Stone, IAEA, INDC(NDS)-0833, 2021).", "The isomer shift is against a source in SmPd₃, from the density at the nucleus by a straight line that is fitted to the measured shifts of 17 sites. Thirteen of those sites are in closely related silicides, and none is in an oxide. In our tests on three metals, Vzz was 0.4 to 1.6 times the measured one.", "Spin–orbit coupling is left out, which can move the gradients at and beside Gd and Yb. In our tests it moved some heavy elements' by next to nothing, and Bi's in Bi₂Se₃ by over half.", "The gradients are those of the magnetic state, whose order, uneven filling of the orbitals or slight distortion can give a site a gradient or an asymmetry that the structure's symmetry forbids.", "Where the asymmetry is near 1, the signs and Vzz's axis say little.", "The remaining notes are on the crystal's structure and ground state.", "r²SCAN binds trivalent Yb too weakly, by about 0.6 eV for each Yb atom beyond its usual error, and divalent YbCl₂ by 0.4, in our tests against measurement. It also puts Yb's filled 4f levels too high, which narrows the gap of a compound of divalent Yb or closes it.", "r²SCAN+rVV10 can give a metal moments that are too large, or that the real one lacks, and can choose the wrong order."], "caution": "The crystal's structure or ground state is in some doubt; see the notes after the results.", "values": {"sites": {"Gd": {"isomer_shift_mm_per_s": 0.6, "quadrupole_coupling_mm_per_s": -4.63, "Vzz_1e21_V_per_m2": -10.5, "asymmetry": 0.86, "Vzz_axis": "along a"}}}, "structure": {"cell": {"a": 3.961, "b": 13.041, "c": 9.836}, "sites": [["Gd", "4c", 0, 0.2506, 0.25], ["Yb", "4a", 0, 0, 0], ["Se", "4c", 0, 0.9077, 0.25], ["Se", "8f", 0, 0.3537, 0.5692]], "relaxed_in": "r²SCAN+rVV10", "starting_structure": "a guess, made by putting other elements into another crystal's structure, and relaxing or resizing it with learned potentials"}, "ground_state": {"method": "r²SCAN+rVV10", "program": "dft", "energy_above_hull_meV_per_atom": 43, "magnetic_order": "antiferromagnetic"}, "notes_on_the_results": {"notes": ["No hyperfine field is given, since in our tests at Eu and Gd its contact part was 3 to 8 times the whole measured field.", "The remaining notes are on the crystal's structure and ground state.", "With an open 4f shell on Yb, the crystal may really have a gap: in our tests r²SCAN left none in NaYbS₂, to which HSE06 gave 2.2 eV.", "Spin–orbit coupling takes the ground state's density of states at the Fermi level from 0.36 to 0.49 per eV per atom."]}, "run_times": {"this_property": ["r²SCAN+rVV10 single point with electric field gradients, 2 runs (20 atoms, spin-polarised): 16 min (180 k-points) and 63 min (400 k-points) on 16 vCPUs (Intel Xeon).", "r²SCAN+rVV10 single point with electric field gradients (20 atoms, 400 k-points, spin-polarised): 50 min on 32 vCPUs (Intel Xeon).", "Together these used 48 vCPU-hours."]}}